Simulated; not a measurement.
{"formula": "PbCO3", "space_group": "Pnma", "property": "relaxed structure and formation energy", "method": {"name": "r²SCAN", "program": "dft", "known_error": "On oxides and halides in our tests, it missed measured formation enthalpies by 0.07 eV per atom and volumes by 1% on average. Its competing phases and elements may have used one too. Put on one zero, their energies agreed within 0.13 meV per atom in nine of ten, but about one magnetic run in fifty ended in another state."}, "notes": ["A learned potential took the relaxation's first steps, and DFT finished it. No distortion of lower symmetry was looked for, except any that an order of spins or orbitals brings, so the crystal may be unstable against one.", "The values with spin–orbit coupling rest on a further run, with no atom moved. All the others leave it out. In our tests on four compounds of Pb, formation energies lay 0.12 eV per atom below measured enthalpies on average without the coupling, and 0.03 below with it.", "The hull is built from a list of measured and predicted phases of these elements, in the same method. Most of those were relaxed by a learned potential and then loosely by DFT, which in a few left the potential's cell as it was.", "Without spin–orbit coupling, which lowers free atoms of Tl, Pb, Bi and Po, the cohesive energy is too high.", "A label such as O1 counts that element's sites, in the structure's order.", "The formation energy is relative to fcc Pb, graphite and O₂ molecules.", "The gap in r²SCAN is typically 20 to 30% too narrow, by our tests.", "With spin–orbit coupling a gap in r²SCAN is usually too narrow, so it needn't be nearer the real one than the gap without."], "values": {"formation_energy_eV_per_atom": -1.494, "energy_above_hull_meV_per_atom": 0, "cohesive_energy_eV_per_atom": 5.28, "band_gap_eV": 3.82, "gap_is_direct": false, "least_direct_gap_eV": 3.9, "density_g_per_cm3": 6.58, "volume_Å3_per_atom": 13.49, "magnetic_order": "none", "formation_energy_with_spin_orbit_eV_per_atom": -1.42, "band_gap_with_spin_orbit_eV": 3.55, "least_direct_gap_with_spin_orbit_eV": 3.63, "dimensions_of_bonding": 3, "is_polar": false, "nearest_neighbours_Å": {"C–O": 1.29, "Pb–O": 2.59}, "neighbours": {"Pb": "9 O at 2.59 to 2.77 Å", "C": "3 O at 1.29 Å", "O1": "1 C at 1.29 Å and 3 Pb (1 at 2.59 and 2 at 2.77 Å)", "O2": "1 C at 1.29 Å and 3 Pb (2 at 2.67 and 1 at 2.71 Å)"}, "shortest_distances_of_other_pairs_Å": {"Pb–C": 3.08}, "lowest_mixture_of_other_formulas": [{"formula": "Pb2O(CO3)", "space_group": "P2_12_12_1", "share_of_atoms": 0.7, "formation_energy_eV_per_atom": -1.441, "structure_is_from": "the Materials Project"}, {"formula": "CO2", "space_group": "Pa-3", "share_of_atoms": 0.3, "formation_energy_eV_per_atom": -1.365, "structure_is_from": "the Materials Project"}], "energy_above_that_mixture_meV_per_atom": -75}, "measured": ["Measured at an unlisted temperature: a = 6.141 Å, b = 5.179 Å and c = 8.492 Å (Chevrier et al., Zeitschrift für Kristallographie, 1992; COD 9008411). The relaxed volume is 0.1% smaller. In the measured cell, the relaxed fractional coordinates put every atom within 0.02 Å of its measured place.", "The measured enthalpy of formation is −1.457 eV per atom, at 298 K, by acid solution calorimetry, taken here to be of the form with space group Pnma (Cavallaro, Report of Investigations 6822, 1966).", "The measured bulk modulus is 63 ± 3 GPa (quoted by Biedermann et al., High Pressure Research, 2017).", "The measured heat capacity is 17.48 J/(K·mol of atoms), at 298 K (quoted by the CRC Handbook of Chemistry and Physics, 2000).", "The measured standard entropy is 26.2 J/(K·mol of atoms), at 298 K (quoted by the CRC Handbook of Chemistry and Physics, 2000).", "The measured highest Raman-active phonon that isn't an LO mode is 1477 cm⁻¹, at 298 K, by Raman spectroscopy, on a single crystal (Martens et al., American Mineralogist, 2004).", "The measured static permittivity is 22.66, at 900 MHz, at room temperature, by matching to immersion liquids, on a powdered mineral (Church et al., Bureau of Mines Report of Investigations 9194, 1988).", "The measured isotropic chemical shift of its C atoms is 166.4 ppm, relative to tetramethylsilane, by magic-angle-spinning NMR, on a natural sample (Papenguth et al., American Mineralogist, 1989).", "A measured enthalpy of formation is usually for about 298 K, and from the elements in their standard states. It includes zero-point motion and the heat that the compound and its elements take up from 0 K, which a calculated formation energy leaves out.", "Measured: band gap 4.4 eV.", "Measured: cohesive energy 2358.3 kJ/mol (standard enthalpy of atomisation at 298 K).", "Measured: cohesive energy 2358.3 kJ/mol, or 4.8884 eV per atom (298 K).", "Measured: density 6.6 g/cm³ (cerussite, specific gravity).", "Measured: density 6.5 g/cm³ (cerussite, specific gravity).", "Measured: density 6.6 g/cm³ (cerussite, average for mineral).", "Measured: formation enthalpy -702.9 kJ/mol, or -1.457 eV/atom (powder, 298.15 K, acid solution calorimetry).", "Measured: formation enthalpy -700 kJ/mol (cerussite, 298 K).", "Measured: formation enthalpy -699.1 kJ/mol (orthorhombic, 298 K).", "Measured: volume 13.50 Å³/atom (diffraction)."], "structure": {"cell": {"a": 6.095, "b": 5.189, "c": 8.529}, "sites": [["Pb", "4c", 0.2459, 0.25, 0.0831], ["C", "4c", 0.0886, 0.25, 0.7397], ["O", "4c", 0.097, 0.25, 0.5887], ["O", "8d", 0.0906, 0.0351, 0.8154]], "relaxed_in": "r²SCAN", "before_relaxation": {"source": "a measured one from the Crystallography Open Database", "space_group": "Pnma", "cell": {"a": 6.141, "b": 5.179, "c": 8.492}, "sites": [["Pb", "4c", 0.2456, 0.25, 0.083], ["C", "4c", 0.0872, 0.25, 0.7378], ["O", "4c", 0.0965, 0.25, 0.587], ["O", "8d", 0.0889, 0.0356, 0.814]]}}, "notes_on_the_results": {"notes": ["Through its 9 O, Pb shares edges with 6 Pb and 3 C, and corners with 6 Pb and 3 C. Through its 3 O, C shares edges with 3 Pb, and corners with 3 Pb.", "No other structure of this formula was found to lie lower.", "The relaxed crystal is itself among the listed phases, one from the Materials Project, and the Materials Project or the COD lists a sample in its space group.", "No moments survive from a start with parallel spins.", "The band gap is indirect, from a point near k = (0, 0.25, 0) to Γ. At their nearest, the two edges' k-points lie 0.30 Å⁻¹ apart. The least direct gap lies at Γ. Here k is in the reciprocal axes of the conventional cell."]}, "run_times": {"relaxation_and_ground_state": ["r²SCAN single point, 2 runs (20 atoms): 13 s (36 k-points, spin-polarised) and 14 s (24 k-points) on 4 vCPUs (Intel Xeon).", "r²SCAN relaxation (20 atoms, 36 k-points, 9 steps): 25 s on 4 vCPUs (Intel Xeon).", "r²SCAN relaxation (20 atoms, 144 k-points, 2 steps): 11 s on 16 vCPUs (Intel Xeon).", "r²SCAN single point with band energies (20 atoms, 36 k-points, bands at 73 k-points): 8 s on 16 vCPUs (Intel Xeon).", "r²SCAN single point with band energies (20 atoms, 36 k-points, bands at 11 k-points): 12 s on 4 vCPUs (Intel Xeon).", "r²SCAN+SOC single point with band energies, 2 runs (20 atoms, 24 k-points): 12 s (with a search for the band edges over many further k-points) and 15 s (bands at 14 k-points) on 16 vCPUs.", "Together these used 17 vCPU-minutes."]}}